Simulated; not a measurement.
{"formula": "Sr2NbMoO6", "space_group": "Fm-3m", "property": "band gap", "method": {"name": "HSE06, without phonons or spin–orbit coupling", "program": "dft", "known_error": "In our one test on a magnet of a 4d or 5d metal HSE06's gap was about 2 eV wider than the measured one, and in 44 magnetic insulators of 3d metals it missed by 0.7 eV on average."}, "notes": ["Whether the gap is direct is judged in the zone of the magnetic cell, which is twice as large as the crystal's primitive cell and folds its bands.", "An atomic sphere holds only a third to three quarters of a 4d or 5d ion's spin.", "The remaining notes are on the crystal's structure and ground state.", "The gap in r²SCAN+U may be too narrow, but a U on Mo or W can also open a gap in a crystal that is really a metal.", "r²SCAN+U can choose the wrong magnetic order, or give one to a crystal that really has none."], "caution": "Some of these results are doubtful; see the notes after them.", "values": {"band_gap_eV": 0.94, "gap_type": "indirect", "least_direct_gap_eV": 1.5, "sizes_of_the_largest_moments_within_atomic_spheres_μB": {"Mo": 1.5}}, "structure": {"cell": {"a": 8.093}, "sites": [["Sr", "8c", 0.25, 0.25, 0.25], ["Nb", "4a", 0, 0, 0], ["Mo", "4b", 0.5, 0.5, 0.5], ["O", "24e", 0.2439, 0, 0]], "relaxed_in": "r²SCAN+U (U = 2.7 eV on Mo)", "starting_structure": "a calculated one from the Alexandria database"}, "ground_state": {"method": "r²SCAN+U", "program": "dft", "energy_above_hull_meV_per_atom": 21, "band_gap_eV": 1.17, "magnetic_order": "antiferromagnetic"}, "notes_on_the_results": {"notes": ["HSE06 can hold up moments and open a false gap in a compound of a 4d or 5d metal that is really a metal, as many ruthenates and molybdates are.", "The remaining notes are on the crystal's structure and ground state.", "The crystal lies 21 meV per atom above another structure of this formula, one from Alexandria in space group P2_1/c."]}, "run_times": {"this_property": ["HSE06 single point with band energies (20 atoms, 32 k-points, bands at 1 k-point, spin-polarised): 37 s on 16 vCPUs (Intel Xeon).", "PBEsol+U single point (20 atoms, 8 k-points, spin-polarised): 6 s on 4 vCPUs (Intel Xeon).", "HSE06 single point (20 atoms, 32 k-points, spin-polarised): 37 s on 16 vCPUs (Intel Xeon).", "Together these used 20 vCPU-minutes."]}}